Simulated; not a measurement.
{"formula": "CuAuIn2S4", "space_group": "Fmm2", "property": "point defect", "of": {"defect": "S vacancy", "site": ["S", "8c", 0, 0.2469, 0.0972]}, "method": {"name": "DD-RSH-CAM supercell at one k-point, with the atoms held where r²SCAN left them after a search in PBEsol, and corrected for its size", "program": "VASP 6.6.1, with our DFT code for the band gap and the permittivities, our DFT code for the step to the valence-band top, and pydefect 0.10.1 for the correction", "known_error": "Seven anion vacancies' levels were 0.2 eV from measured ones on average. Any check of this hybrid's levels against measurement, here or in the notes, used r²SCAN's step from the supercell's highest filled level to the valence-band top. None was repeated with the hybrid's own step, which is used here. That step is calculated in our DFT code, and is taken to be the same in VASP."}, "notes": ["The remaining notes are on the crystal's structure and ground state.", "r²SCAN puts Cu's and Ag's filled d levels too high, so such a compound's gap is typically 0.6 to 1.1 eV too narrow, and can close."], "caution": "Some of these results are doubtful; see the notes after them.", "values": {"host_band_gap_eV": 2.17, "stable_charges": null, "transition_levels": [{"charges": "+2/0", "above_valence_band_eV": 0.95, "below_conduction_band_eV": 1.22}, {"charges": "0/-1", "above_valence_band_eV": null, "below_conduction_band_eV": null}]}, "structure": {"cell": {"a": 7.994, "b": 7.987, "c": 11.441}, "sites": [["Cu", "4a", 0, 0, 0], ["Au", "4a", 0, 0, 0.4008], ["In", "8b", 0.25, 0.25, 0.2263], ["S", "8c", 0, 0.2469, 0.0972], ["S", "8d", 0.2151, 0, 0.8612]], "relaxed_in": "r²SCAN", "starting_structure": "a calculated one from the Alexandria database"}, "ground_state": {"method": "r²SCAN", "program": "our DFT code", "energy_above_hull_meV_per_atom": 51, "magnetic_order": "none"}, "notes_on_the_results": {"notes": ["Charges from +2 to −2 were calculated, in a supercell of 48 atoms whose images lie 10.6 Å apart. There, at one mean-value k-point, away from Γ, VASP relaxed 14 defect structures with PBEsol, and then, with r²SCAN, the best at each charge that the defect held. A relaxation stops, often at its first step in the second functional, once it is predicted to gain under 4 meV more in the first or 8 meV in the second, and that gain is counted. One that runs out of steps may have up to 50 meV left. The size correction (after Kumagai and Oba) uses a static permittivity of 10.2 to 12.8 by axis. Of two sites it is on the one that is lowest at a charge of +2, by 0.44 eV in PBEsol. Its other charges were started only there, and on another site its levels may differ.", "VASP then ran DD-RSH-CAM on five of the defect's structures and on the perfect cell, with the atoms held. Those are the states that were stable in r²SCAN or might become so, and the hybrid hasn't tested any other charge. The valence-band top is the perfect cell's highest level, moved by DD-RSH-CAM's own step from its k-point to the true top, and the gap of 2.2 eV is DD-RSH-CAM's by our DFT code. These values leave out spin–orbit coupling, which hardly changes the ground state's gap. The step from the perfect cell's highest filled level to the valence-band top is 0.05 eV, by two DD-RSH-CAM runs in our DFT code on r²SCAN's structures: the perfect supercell at its one k-point, and the crystal's own cell on a k-mesh. Having only one k-point shifts that level, usually downwards through the exact exchange, and counting the step from it cancels that error. DD-RSH-CAM's share of exact exchange falls from 100% at short range to 13% at long range, which is the inverse of the crystal's electronic permittivity, and is half way between at 0.4 Å. Where a band edge is made of d levels whose shell isn't full, DD-RSH-CAM's gap can be far too wide: by 1 to 3 eV in the monoxides from MnO to NiO (Liu et al., 2020, J. Phys.: Condens. Matter 32, 015502). In our tests it is 0.7 eV too wide in TiO₂, whose shell is empty, and in LiCoO₂, whose cobalt has no moment, it is 6.5 eV where HSE06 gives 4.2. In our tests DD-RSH-CAM gives Cu₂O its measured gap, but makes those of CuCl, CuBr and CuI 0.5 to 0.8 eV too wide.", "The level (+2/0) lies 0.95 eV above the valence-band top and 1.22 eV below the conduction-band bottom. It takes more than one electron at once (negative U), and there the charge +1 lies 1.11 eV higher.", "At a charge of +2, its nearest Cu (at first 2.26 Å away) moves about 0.75 Å outwards, and its 2 nearest In (at first 2.49 Å away) move about 0.9 Å outwards. At a charge of 0, its nearest Cu (at first 2.26 Å away) moves about 0.65 Å outwards, and its 2 nearest In (at first 2.49 Å away) move about 0.45 Å inwards. At a charge of −1, with one unpaired electron and 52% of the atoms' spin on two In, its nearest Cu (at first 2.26 Å away) moves about 0.6 Å outwards, and its 2 nearest In (at first 2.49 Å away) move about 0.55 Å inwards.", "The study in r²SCAN has these doubts, which the hybrid hasn't tested. A separate search, for the crystal's doping limits, found this defect lower, with a formation energy at the valence-band top of 3.07 eV at a charge of −1, though perhaps on another site. So a stable charge or a level may be missing or wrong here.", "At some charges this defect may have a lower structure than the one that is described here, on this site or another. So the values that this is likeliest to change aren't given, and the others are for the structures that were found."]}, "run_times": {"this_property": ["Our DFT code, r²SCAN DFPT permittivity and Born charges with their ground state (8 atoms, 128 k-points, 432-point k-mesh for the density and further k-points of its own for the field's response): 74 s on 16 vCPUs (AMD EPYC).", "Our DFT code, RPA@r²SCAN dielectric matrix at one q-point with its ground state (8 atoms, 4 k-points, 762 empty bands, 150 eV screening cutoff): 28 s on 16 vCPUs (Intel Xeon).", "Our DFT code, DD-RSH-CAM single point (8 atoms, 75 k-points): 55 s on 16 vCPUs (Intel Xeon).", "Our DFT code, DD-RSH-CAM's screened stand-in single point with band energies (8 atoms, 75 k-points, bands at 1 k-point): 56 s on 16 vCPUs (Intel Xeon).", "Our DFT code, r²SCAN single point (8 atoms, 4×4×4 k-mesh): 11 s on 4 vCPUs (Intel Xeon).", "Our DFT code, HSE06 single point with band energies (8 atoms, 75 k-points, bands at 1 k-point): 56 s on 16 vCPUs (Intel Xeon).", "Our DFT code, r²SCAN single point with band energies (8 atoms, 5×5×5 k-mesh, bands at 4 k-points): 10 s on 4 vCPUs (Intel Xeon).", "Our DFT code, r²SCAN DFPT Γ-point phonons, permittivity and Born charges with their ground state (8 atoms, 128 k-points, 432-point k-mesh for the density and further k-points of its own for the field's response): 2.1 min on 16 vCPUs (Intel Xeon).", "pydefect, finite-size charge corrections, 19 runs: 1 to 4 s each on 4 vCPUs, summing to 49 s.", "Our DFT code, DD-RSH-CAM single point of the perfect supercell for the step to the valence-band top (48 atoms, 1 k-point): 17 s on 16 vCPUs (Intel Xeon).", "Our DFT code, DD-RSH-CAM single point with band edges for the step to the valence-band top (8 atoms, 125 k-points): 33 s on 16 vCPUs (Intel Xeon).", "Its runs, timed or not, include those on the perfect crystal, and the semilocal search for the defect's structures."]}}